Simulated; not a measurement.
{"material": "P4/nmm LaOCl(001) on P6₃mc MoN(10-10)", "what": "A dielectric film's permittivity, and the inverse capacitance of its ideal interface, calculated in r²SCAN+rVV10", "check_against_measurements": "The interface capacitance from this method failed its check against measurements, so it is only an ideal, abrupt interface's and shouldn't be taken for a real device's. On six measured capacitors it did worse than guessing, being about 60 m²/F too low for two of amorphous Al₂O₃, for which sapphire stood in, and from 7 too low to 9 too high for the others. The permittivities were far better than guessing, but also missed the bars that were set beforehand: the static one through a few crystals with soft modes, and the electronic one narrowly.", "cell": {"method": "Both lattices are from r²SCAN+rVV10 in VASP, and the electrode is strained to fit the film. This is the pair's smallest fit, whose faces needn't be those that would grow. The learned potential PET-MAD, with D3's dispersion, relaxed 32 placings and chose the endings and how the two lie. r²SCAN+rVV10 in our DFT code then relaxed the stack to 0.01 eV/Å, within any symmetry that it nearly had, and with the electrode's last 3 Å held where that potential left it. The DFT runs have no spin. It wasn't searched for unstable modes, and nothing tests whether the two would react.", "film": {"bulk_lattice_lengths_A": [4.099, 4.099, 6.889], "atoms": 60, "thickness_between_outer_atoms_A": 32.8, "plane_at_the_interface_before_relaxing": "2 Cl"}, "electrode": {"bulk_lattice_lengths_A": [5.733, 5.733, 5.637], "atoms": 32, "thickness_between_outer_atoms_A": 8.5, "plane_at_the_interface_before_relaxing": "2 N", "strain_in_the_plane": "+2.8% and +1.1%"}, "shortest_distance_across": "2.62 Å, from the electrode's Mo to the film's Cl"}, "definitions": "The permittivity is along the film's normal. For a film of thickness t, 1/C per area is t/(ε ε₀) plus this one interface's inverse capacitance, and a capacitor's other interface adds its own. t counts from where the film would begin if all its atoms had the density of its middle, and each Å by which that plane is moved into the film adds 11.29/ε m²/F. A negative value only means that the film acts thinner than t. The added oxide thickness is the same quantity in Å of SiO₂. The electrode's imperfect screening is included. A small part of that, the Fermi level's rise within its bands, was worked out from its levels outside the program. Here t counts from 0.93 Å above the electrode's highest atom. Our DFT code's own output counts t from the input's dielectric_boundary, midway between the two sides, and lacks that small part, so it prints another value.", "with_relaxed_ions": {"method": "r²SCAN+rVV10, on 5×5 k-points with 0.15 eV of Gaussian smearing. A charged sheet over the film draws in 3×10¹² electrons per cm², and the values come from a straight line through the potential's change in the film. The ions relax in its field, at 0 K, with the film free along its normal and in shear but clamped in its plane. Constant forces cancel those that the first relaxation left.", "program": "Our DFT code (PAW, 500 eV)", "known_error": "The permittivity was a median of 4% from measurements at room temperature, on 39 crystals, but four of the five measured above 30 came out 18 to 110% too high. The inverse capacitance failed its check, and in trials on about 40 stacks a thicker film, a tighter relaxation or an electrode's finer k-mesh moved it by up to 0.8 m²/F, but for one that then fell into another structure.", "errors_from_the_lines_bend_and_any_leak_alone": {"permittivity": 0.03, "inverse_capacitance_m2_per_F": 0.05}, "static_permittivity": 10.5, "inverse_interface_capacitance_m2_per_F": -0.5, "added_oxide_thickness_A": -0.2}, "with_frozen_ions": {"method": "r²SCAN+rVV10, on 5×5 k-points with 0.15 eV of Gaussian smearing. A charged sheet over the film draws in 3×10¹² electrons per cm², and the values come from a straight line through the potential's change in the film. The ions are frozen.", "program": "Our DFT code (PAW, 500 eV)", "known_error": "The permittivity was 5% too high on average, against 36 measured crystals. This inverse capacitance wasn't compared with measurements. A k-mesh twice as fine moved it by up to 0.3 m²/F on ten electrodes. VASP repeated it within 0.5 on five of the six stacks that had a value in both codes.", "errors_from_the_lines_bend_and_any_leak_alone": {"permittivity": 0.002, "inverse_capacitance_m2_per_F": 0.03}, "electronic_permittivity": 3.95, "inverse_interface_capacitance_m2_per_F": 0.2, "added_oxide_thickness_A": 0.1}, "bulk_crystal": {"method": "The dielectric response of the film's bulk crystal in r²SCAN+rVV10, along the film's normal, at 0 K and in a fixed cell", "program": "our DFT code", "known_error": "Against measurements, the electronic value was 5% too high on average (41 crystals). The static one was a median of 5% off (43), but up to 60% too high where a mode is soft, and over three times too high in rutile.", "pressure_at_this_lattice_GPa": 0.2, "static_permittivity": 10.5, "electronic_permittivity": 3.95}, "structure": {"about": "As relaxed above. The first 60 atoms are the film's.", "cell_in_the_plane_A": [[4.099, 4.099], [-4.099, 4.099]], "symbols": "Cl La O O La Cl Cl La O O La Cl Cl La O O La Cl Cl La O O La Cl Cl La O O La Cl Cl La O O La Cl Cl La O O La Cl Cl La O O La Cl Cl La O O La Cl Cl La O O La Cl N N Mo Mo Mo Mo N N N N Mo Mo Mo Mo N N N N Mo Mo Mo Mo N N N N Mo Mo Mo Mo N N", "positions_A": "-2.06 4.09 49.10; -0.01 2.04 47.70; -4.11 4.09 46.49; -2.06 6.14 46.49; -2.06 4.09 45.28; -0.01 2.04 43.95; -2.06 4.09 42.14; -0.01 2.04 40.80; -0.01 -0.01 39.59; 2.04 2.04 39.59; -2.06 4.09 38.38; -0.01 2.04 37.04; -2.06 4.09 35.23; -0.01 2.04 33.90; -0.01 -0.01 32.69; 2.04 2.04 32.69; -2.06 4.09 31.47; -0.01 2.04 30.14; -2.06 4.09 28.33; -0.01 2.04 27.00; -0.01 -0.01 25.79; 2.03 2.04 25.79; -2.06 4.09 24.57; -0.01 2.03 23.24; -2.06 4.07 21.43; -0.01 2.02 20.10; -4.12 4.08 18.92; -2.07 6.13 18.92; -2.04 4.06 17.66; 0.23 1.75 16.34; 2.04 4.09 49.10; -0.01 6.14 47.70; -0.01 4.09 46.49; -2.06 2.04 46.49; 2.04 4.09 45.28; -0.01 6.14 43.95; 2.04 4.09 42.14; -0.01 6.14 40.80; -0.01 4.09 39.59; -2.06 2.04 39.59; 2.04 4.09 38.38; -0.01 6.14 37.04; 2.04 4.09 35.23; -0.01 6.14 33.90; -0.01 4.09 32.69; -2.06 2.04 32.69; 2.04 4.09 31.47; -0.01 6.14 30.14; 2.04 4.09 28.33; -0.01 6.14 27.00; -0.01 4.09 25.79; -2.06 2.04 25.79; 2.03 4.09 24.57; -0.02 6.14 23.24; 2.02 4.09 21.43; -0.03 6.14 20.10; -0.02 4.08 18.85; -2.07 2.03 18.85; 2.01 4.11 17.66; -0.30 6.38 16.34; 2.97 2.98 6.00; 0.93 0.93 6.00; 1.04 2.87 6.69; 3.02 4.98 6.79; 0.82 7.19 6.69; -1.17 5.07 6.79; 0.93 5.03 7.15; -1.12 2.98 7.15; -0.04 8.04 8.29; 1.89 2.01 8.29; -2.12 4.00 8.97; -0.09 6.02 8.96; 1.95 4.03 8.97; -0.13 1.96 8.96; 1.91 6.09 9.83; -0.06 3.96 9.83; -3.17 5.03 10.66; 2.97 2.98 10.66; 3.01 5.02 11.52; 0.93 2.94 11.52; -1.13 5.06 11.52; 0.89 7.08 11.52; -1.12 2.98 12.18; 0.93 5.03 12.18; -2.13 6.04 13.32; 3.99 4.02 13.32; -0.01 6.02 13.76; -2.09 3.91 13.73; -0.13 2.04 13.76; 1.86 4.06 13.73; -0.12 4.03 14.51; 1.98 6.03 14.51"}, "run_times": ["structure search with the learned potential PET-MAD and D3 (92 atoms): 189 s on 16 vCPUs (AMD EPYC).", "r²SCAN+rVV10 relaxation of the stack in our DFT code (92 atoms): 388 s on 16 vCPUs (AMD EPYC).", "r²SCAN+rVV10 gating of the stack with frozen ions in our DFT code (92 atoms): 584 s on 16 vCPUs (AMD EPYC).", "r²SCAN+rVV10 gating of the stack with relaxed ions in our DFT code (92 atoms): 1,578 s on 32 vCPUs (AMD EPYC).", "r²SCAN+rVV10 dielectric response of the bulk crystal in our DFT code (6 atoms): 34 s on 16 vCPUs (AMD EPYC)."]}